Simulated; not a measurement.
{"material": "amorphous Ta₅₆Mg₂₆Hf₁₁Zr₇ oxide", "family": "amorphous high-κ oxides", "design": {"base": "Ta", "second": "Mg", "second_percent": 26, "third": "Hf", "third_percent": 11, "fourth": "Zr", "fourth_percent": 7, "nitrogen": 0}, "nominal_atomic_percent": {"Hf": 3.64, "Mg": 8.61, "O": 66.89, "Ta": 18.54, "Zr": 2.32}, "method": "One cell of this glass, which learned potentials quenched from the melt and DFT then relaxed. One cell's values scatter about the glass's. Springs kept the hot anions from pairing. So fast a quench leaves more disorder than a real glass has, and the composition may really crystallise or unmix. VASP then calculated the cells in r²SCAN+rVV10 at one k-point, without spin. A cell counts as relaxed if no force is over 0.15 eV/Å. A learned potential proposes how the ions follow a strain or a field, and directions in which it slides are pinned. That can leave one cell's modulus a fifth too high. The moduli are Voigt's averages, an upper bound. Neighbours are counted within 1.32 times the cation's usual distance to its three nearest anions, and their means are over the cations. The mean bond length averages each kind of bond's median. The formation energy is from the elements' crystals and molecules, whose runs had their own cutoff and k-meshes, with no correction. The electrons' responses are plain r²SCAN's. The spectrum is of independent electrons on a finer mesh, with the empty bands raised by HSE06's shift. Tauc's line is fitted where α is 30,000 to 200,000 per cm, and no gap is given where it ends well below the cells' lowest transitions. The index is at 633 nm, from ε∞ in a finite field, with that spectrum's dispersion.", "check_against_measurements": {"summary": "Against measurements on dense films and bulk glasses of oxides and oxynitrides, this method's mean error, and its root-mean-square error in a change, were: density 1% low and 5% (45 cases); Young's modulus 18% low and 21% (29 cases); index 1% high and 3% (34 cases); dielectric constant κ 3% low and 37% (76 cases); Tauc gap 13% low and 23% (31 cases, and 1 with no value). Over amorphous materials of all sorts, they were 1% high and 2% for 50 bond lengths, and 1% high and 13% for 53 coordination numbers. No formation energy or thermal conductivity was compared.", "properties": {"density": {"bar": "met", "least_change_taken_as_resolved": "12%"}, "Young's modulus": {"bar": "missed, with an error in a change of 21% (23% among films), against a bar of 11% and 64% for predicting no change", "least_change_taken_as_resolved": "26%"}, "refractive index": {"bar": "missed, with an error in a change of 4.1% among films, against a bar of 3.5% and 19% for predicting no change", "least_change_taken_as_resolved": "7%"}, "dielectric constant κ": {"bar": "missed, with an error in a change of 37% (45% among films), against a bar of 15% and 90% for predicting no change", "least_change_taken_as_resolved": "57%"}, "Tauc gap": {"bar": "missed, with an error in a change of 23%, against a bar of 9% and 39% for predicting no change", "least_change_taken_as_resolved": "26%"}, "mean bond length": {"bar": "missed, with an error in a change of 2.7% among films, against a bar of 2% and 22% for predicting no change", "least_change_taken_as_resolved": "4%"}, "mean coordination number": {"bar": "missed, with an error in a change of 13% (15% among films), against a bar of 10% and 69% for predicting no change", "least_change_taken_as_resolved": "17%"}}}, "atoms_in_the_cell": {"Hf": 4, "Mg": 8, "O": 65, "Ta": 18, "Zr": 2}, "density_g_per_cm3": 7.094, "youngs_modulus_gpa": 105.519, "mean_coordination": 5.656, "mean_bond_length_angstrom": 2.013, "formation_energy_ev_per_atom": -3.158, "bulk_modulus_gpa": 101.924, "shear_modulus_gpa": 39.745, "failures": [], "structure_from_the_learned_potential": {"cubic_cell_side_angstrom": 10.827, "positions_angstrom": {"Hf": [[10.537, 4.391, 1.55], [0.63, 4.35, 8.538], [7.924, 2.117, 1.942], [9.939, 10.356, 2.185]], "Mg": [[5.409, 8.929, 8.526], [8.236, 0.123, 5.064], [2.558, 6.031, 3.841], [5.846, 0.282, 6.423], [8.797, 2.205, 7.34], [1.848, 10.084, 9.912], [2.608, 5.151, 0.774], [7.581, 5.921, 3.025]], "O": [[0.716, 6.182, 0.972], [9.297, 1.021, 0.803], [8.138, 2.22, 9.296], [2.695, 10.348, 1.028], [2.021, 7.805, 2.887], [10.569, 2.553, 8.163], [6.44, 10.269, 4.443], [0.166, 9.096, 9.167], [6.004, 7.937, 10.176], [4.825, 4.534, 7.906], [10.534, 3.592, 10.379], [4.991, 7.67, 4.264], [8.964, 7.702, 10.457], [7.845, 9.542, 2.097], [3.19, 6.018, 5.627], [3.915, 1.009, 6.617], [1.29, 10.727, 7.542], [6.749, 7.296, 1.751], [4.449, 4.428, 10.768], [6.147, 4.78, 2.103], [3.096, 2.027, 10.257], [5.921, 4.564, 4.828], [9.029, 0.906, 3.467], [7.593, 7.665, 4.3], [0.75, 5.451, 3.445], [10.653, 8.65, 1.322], [1.794, 0.927, 5.089], [3.453, 9.66, 8.753], [9.377, 6.245, 2.223], [4.051, 2.266, 2.257], [1.105, 3.247, 5.103], [0.004, 6.182, 9.134], [7.469, 10.236, 10.398], [5.329, 7.06, 7.44], [9.436, 2.88, 5.502], [10.444, 8.189, 6.813], [4.838, 9.396, 6.544], [6.819, 5.461, 9.631], [0.809, 0.864, 10.473], [4.803, 9.154, 2.143], [8.61, 3.79, 1.344], [6.707, 2.526, 3.546], [10.104, 8.962, 3.707], [6.194, 10.736, 8.336], [0.008, 4.966, 6.675], [8.404, 9.516, 6.419], [10.172, 0.406, 5.782], [3.548, 4.925, 2.687], [6.474, 1.561, 0.742], [2.413, 3.215, 7.641], [10.113, 6.697, 4.765], [10.331, 3.231, 3.258], [7.284, 1.593, 6.064], [7.897, 6.646, 7.019], [2.262, 4.716, 9.636], [3.927, 3.118, 4.824], [0.667, 0.778, 2.728], [9.459, 0.299, 8.578], [1.534, 3.439, 1.412], [2.555, 8.576, 6.057], [8.468, 4.825, 4.441], [5.33, 2.301, 9.066], [1.989, 8.2, 10.699], [7.462, 3.987, 7.081], [3.904, 6.873, 0.89]], "Ta": [[10.11, 1.743, 9.902], [10.754, 7.317, 2.881], [3.789, 3.485, 9.245], [10.399, 4.656, 4.905], [6.659, 1.161, 9.701], [4.856, 3.714, 3.153], [6.461, 5.434, 7.853], [6.327, 8.839, 3.304], [7.498, 8.588, 0.321], [3.035, 10.135, 7.022], [0.037, 1.646, 4.394], [4.198, 7.502, 5.931], [7.348, 3.407, 5.186], [2.693, 2.403, 5.922], [10.341, 9.995, 7.375], [0.12, 7.577, 10.32], [3.086, 8.527, 1.475], [8.815, 7.725, 5.86]], "Zr": [[2.399, 1.642, 1.232], [5.667, 5.968, 0.469]]}}, "structure_relaxed_by_dft": {"cubic_cell_side_angstrom": 10.804, "positions_angstrom": {"Hf": [[10.513, 4.381, 1.54], [0.632, 4.341, 8.527], [7.894, 2.1, 1.942], [9.909, 10.333, 2.172]], "Mg": [[5.376, 8.9, 8.511], [8.224, 0.12, 5.059], [2.562, 6.021, 3.836], [5.839, 0.268, 6.41], [8.773, 2.211, 7.333], [1.849, 10.067, 9.883], [2.608, 5.132, 0.78], [7.559, 5.919, 3.034]], "O": [[0.711, 6.173, 0.96], [9.267, 1.022, 0.809], [8.113, 2.234, 9.281], [2.686, 10.328, 1.02], [2.012, 7.783, 2.887], [10.544, 2.547, 8.144], [6.429, 10.244, 4.453], [0.164, 9.089, 9.142], [5.979, 7.915, 10.155], [4.812, 4.527, 7.883], [10.513, 3.593, 10.356], [4.96, 7.654, 4.239], [8.947, 7.675, 10.433], [7.829, 9.532, 2.099], [3.17, 5.982, 5.635], [3.925, 1.017, 6.601], [1.283, 10.728, 7.528], [6.728, 7.287, 1.755], [4.443, 4.409, 10.757], [6.152, 4.778, 2.094], [3.082, 2.01, 10.226], [5.925, 4.588, 4.807], [9.008, 0.904, 3.462], [7.578, 7.649, 4.288], [0.762, 5.431, 3.43], [10.63, 8.641, 1.317], [1.814, 0.914, 5.075], [3.433, 9.64, 8.721], [9.351, 6.237, 2.22], [4.05, 2.268, 2.257], [1.105, 3.223, 5.098], [10.803, 6.174, 9.093], [7.461, 10.215, 10.376], [5.314, 7.044, 7.432], [9.407, 2.875, 5.49], [10.439, 8.168, 6.794], [4.823, 9.366, 6.525], [6.832, 5.443, 9.612], [0.794, 0.848, 10.466], [4.807, 9.151, 2.112], [8.591, 3.769, 1.343], [6.682, 2.519, 3.547], [10.061, 8.952, 3.717], [6.177, 10.699, 8.325], [0.01, 4.947, 6.66], [8.385, 9.494, 6.42], [10.152, 0.411, 5.774], [3.548, 4.924, 2.673], [6.44, 1.555, 0.744], [2.4, 3.215, 7.636], [10.115, 6.687, 4.749], [10.317, 3.223, 3.253], [7.279, 1.58, 6.06], [7.893, 6.619, 6.997], [2.259, 4.722, 9.63], [3.938, 3.132, 4.82], [0.666, 0.769, 2.72], [9.424, 0.303, 8.577], [1.53, 3.432, 1.406], [2.539, 8.56, 6.01], [8.459, 4.826, 4.432], [5.312, 2.296, 9.025], [1.985, 8.183, 10.662], [7.453, 3.969, 7.076], [3.889, 6.859, 0.888]], "Ta": [[10.079, 1.738, 9.885], [10.732, 7.306, 2.879], [3.773, 3.485, 9.216], [10.383, 4.645, 4.891], [6.637, 1.159, 9.681], [4.865, 3.719, 3.153], [6.456, 5.429, 7.836], [6.304, 8.822, 3.295], [7.48, 8.565, 0.324], [3.017, 10.125, 6.982], [0.049, 1.625, 4.384], [4.174, 7.478, 5.917], [7.345, 3.399, 5.185], [2.7, 2.408, 5.915], [10.315, 9.97, 7.375], [0.119, 7.555, 10.295], [3.075, 8.506, 1.467], [8.808, 7.71, 5.838]], "Zr": [[2.406, 1.636, 1.235], [5.654, 5.948, 0.459]]}}, "run_times": ["melt and quench on the learned potential PET-MAD-S 1.6 (with VASP's single points, to correct its pressure), 6 runs (96 to 99 atoms): 6,625 to 8,419 s each on 4 vCPUs (AMD EPYC).", "r²SCAN+rVV10 relaxation in VASP, 6 runs (96 to 99 atoms): 313 to 2,900 s each on 16 vCPUs (AMD EPYC, Intel Xeon).", "r²SCAN response to a field in VASP, 4 runs (96 to 99 atoms): 1,175 to 2,029 s each on 16 vCPUs (AMD EPYC).", "r²SCAN+rVV10 force constants in VASP, 4 runs (96 to 99 atoms): 598 to 716 s each on 16 vCPUs (AMD EPYC).", "r²SCAN+rVV10 elastic constants in VASP, 6 runs (96 to 99 atoms): 739 to 2,180 s each on 16 vCPUs (AMD EPYC, Intel Xeon).", "HSE06 levels in VASP, 4 runs (96 to 99 atoms): 167 to 270 s each on 16 vCPUs (AMD EPYC, Intel Xeon).", "r²SCAN optical spectrum in VASP, 4 runs (96 to 99 atoms): 530 to 951 s each on 16 vCPUs (AMD EPYC, Intel Xeon)."]}